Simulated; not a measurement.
{"formula": "C7H4Ag2O6S", "space_group": "C2/c", "property": "Bader charges", "method": {"name": "r²SCAN+rVV10, with Bader's analysis of the density", "program": "our DFT code", "known_error": "In our tests on over 100 crystals, our DFT code's and VASP's mean charges of an element differed by 0.01 e in the median, and by about 0.3 e at most, in perchlorates, where our DFT code's match a calculation with all the electrons."}, "notes": ["Sites are numbered by element in the order of the structure's list, and are given only where an element's atoms differ by 0.05 e or more.", "A Bader charge is not an oxidation state: in a salt it's usually smaller, and in an alloy it also counts how the atoms share the space.", "Our own script averages the atoms' charges, and gives any maximum of the density on a bond between two like atoms of a non-metal or metalloid to those atoms.", "The remaining notes are on the crystal's structure and ground state.", "r²SCAN+rVV10 puts Cu's and Ag's filled d levels too high, so such a compound's gap is typically 0.6 to 1.1 eV too narrow, and can close."], "caution": "The crystal's structure or ground state is in some doubt; see the notes after the results.", "values": {"mean_charges_e": {"Ag": 0.71, "H": 0.24, "C": 0.29, "O": -1.3, "S": 3.36}, "charges_of_unlike_sites_e": {"Ag1": 0.74, "Ag2": 0.68, "H1": 0.66, "H2": 0.11, "H3": 0.1, "H4": 0.1, "C1": 1.7, "C2": 0.57, "C3": -0.2, "C4": 0.0, "C5": 0.0, "C6": 0.01, "C7": -0.01, "O1": -1.38, "O2": -1.22, "O3": -1.38, "O4": -1.22, "O5": -1.4, "O6": -1.21}, "mean_basin_volumes_Å3": {"Ag": 18.8, "H": 4.3, "C": 9.2, "O": 14.2, "S": 5.1}}, "structure": {"cell": {"a": 19.048, "b": 8.177, "c": 11.267, "beta": 106.7}, "sites": [["Ag", "8f", 0.0151, 0.1424, 0.4053], ["Ag", "8f", 0.0412, 0.4714, 0.1242], ["H", "8f", 0.1186, 0.1487, 0.9515], ["H", "8f", 0.149, 0.2449, 0.2633], ["H", "8f", 0.2366, 0.2925, 0.7971], ["H", "8f", 0.2404, 0.0885, 0.9576], ["C", "8f", 0.1279, 0.4465, 0.4393], ["C", "8f", 0.176, 0.0102, 0.5698], ["C", "8f", 0.1763, 0.1187, 0.6664], ["C", "8f", 0.1974, 0.4206, 0.4053], ["C", "8f", 0.1978, 0.3133, 0.3095], ["C", "8f", 0.2386, 0.2077, 0.7246], ["C", "8f", 0.2393, 0.006, 0.0323], ["O", "8f", 0.0394, 0.2121, 0.6155], ["O", "8f", 0.0687, 0.3991, 0.3589], ["O", "8f", 0.0783, 0.0235, 0.2509], ["O", "8f", 0.1138, 0.0754, 0.0192], ["O", "8f", 0.1188, 0.2497, 0.8252], ["O", "8f", 0.1318, 0.4886, 0.0413], ["S", "8f", 0.098, 0.1413, 0.718]], "relaxed_in": "r²SCAN+rVV10", "starting_structure": "a measured one from the Crystallography Open Database"}, "ground_state": {"method": "r²SCAN+rVV10", "program": "our DFT code", "energy_above_hull_meV_per_atom": 236, "magnetic_order": "none"}, "notes_on_the_results": {"notes": ["The remaining notes are on the crystal's structure and ground state.", "Its volume ends 5% smaller than in the measured structure from which it began."]}, "run_times": {"this_property": ["Our DFT code, r²SCAN+rVV10 single point with Bader charges (80 atoms, 50 k-points): 1.7 min on 16 vCPUs (Intel Xeon)."]}}